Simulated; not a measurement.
{"formula": "SnSb4O12", "space_group": "I4/mmm", "property": "electric field gradients and quadrupole couplings", "method": {"name": "r²SCAN", "program": "dft", "known_error": "In our tests on 74 crystals, 83 quadrupole couplings of various elements lay typically 10% from the measured ones, and within 25% four times in five, though small ones can be far off."}, "notes": ["The gradients are for atoms at rest. Vzz is the tensor's principal value of largest size. A coupling is the size of eQVzz/h, for the isotope's tabulated quadrupole moment Q (Stone, IAEA, INDC(NDS)-0833, 2021). A site's number counts its element's sites in the structure's order.", "Spin–orbit coupling is left out, which can move the gradients at and beside Sn and Sb. In our tests it moved some heavy elements' by next to nothing, and Bi's in Bi₂Se₃ by over half.", "The remaining notes are on the crystal's structure and ground state.", "The gap of an oxide of Zn, Cd, In or tetravalent Sn in r²SCAN is often half the real one."], "structure": {"cell": {"a": 7.697, "c": 7.314}, "sites": [["Sn", "2a", 0, 0, 0], ["Sb", "8f", 0.25, 0.25, 0.25], ["O", "8h", 0.3061, 0.3061, 0], ["O", "16n", 0, 0.2349, 0.1779]], "relaxed_in": "r²SCAN", "starting_structure": "a calculated one from the Alexandria database"}, "values": {"sites": {"Sn": {"Vzz_1e21_V_per_m2": -1.03, "asymmetry": 0.0}, "Sb": {"Vzz_1e21_V_per_m2": -12.8, "asymmetry": 0.57, "Vzz_axis": "towards a neighbouring O", "isotope": "121Sb", "quadrupole_coupling_size_MHz": 167, "highest_NQR_line_MHz": 47.6}, "O1": {"Vzz_1e21_V_per_m2": 15.1, "asymmetry": 0.35, "isotope": "17O", "quadrupole_coupling_size_MHz": 9.32, "highest_NQR_line_MHz": 2.73}, "O2": {"Vzz_1e21_V_per_m2": -12.4, "asymmetry": 0.62, "isotope": "17O", "quadrupole_coupling_size_MHz": 7.68, "highest_NQR_line_MHz": 2.16}}}, "ground_state": {"method": "r²SCAN", "program": "dft", "energy_above_hull_meV_per_atom": 96, "magnetic_order": "none"}, "notes_on_the_results": {"notes": ["By Löwdin's projections, Sb's p orbital along the axis of Vzz holds 0.57 electrons, and the two across it 0.57 each on average. These counts move charge from anions to cations, so they compare only between sites with like neighbours, and to about 0.03 electron. In our tests an imbalance of under 0.2 electron followed the gradient poorly."]}, "run_times": {"this_property": ["r²SCAN single point with electric field gradients (17 atoms, 192 k-points): 11 s on 4 vCPUs (AMD EPYC).", "r²SCAN single point (17 atoms, 192 k-points): 19 s on 4 vCPUs (AMD EPYC).", "Together these used 2.0 vCPU-minutes."]}}